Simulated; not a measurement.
{"formula": "Na3NdSc2Te6", "space_group": "C2/m", "property": "point defect", "of": {"defect": "Sc vacancy"}, "method": {"name": "r²SCAN+rVV10 supercell at one k-point, searched from several starting structures in PBEsol, corrected for its size, and set against HSE06's band edges", "program": "VASP 6.6.1, with our DFT code for the band edges and the permittivity, and pydefect 0.10.1 for the correction", "known_error": "This sort of defect wasn't checked systematically, but donors' levels deeper than 0.1 eV were 0.4 eV from measured ones on average, and anion vacancies' 0.6 eV, and localised holes were up to 0.8 eV too deep; formation energies were 0.5 eV off for Schottky and Frenkel pairs, nearly all in halides, and a like calculation of neutral oxygen vacancies was 0.8 eV off."}, "notes": ["Charges from +1 to −3 were calculated, in a supercell of 48 atoms whose images lie 11.7 Å apart. There, at one mean-value k-point, away from Γ, VASP relaxed 31 defect structures with PBEsol, and then, with r²SCAN+rVV10, the best at each charge that the defect held. A relaxation stops, often at its first step in the second functional, once it is predicted to gain under 4 meV more in the first or 8 meV in the second, and that gain is counted. One that runs out of steps may have up to 50 meV left. The size correction (after Kumagai and Oba) uses a static permittivity of 10.4 to 19.8 by axis.", "At a charge of −1 or above, the vacancy's holes can bond the anions around it in many ways. So further starting structures brought those anions together, or moved one towards the empty site. The most promising new structures, if any, were also relaxed in r²SCAN+rVV10, and count where it finds them clearly lower. A still lower one isn't ruled out.", "The remaining notes are on the crystal's structure and ground state.", "Nd is calculated as trivalent, with its 4f electrons held in the core, so their moment and levels are left out. Its PAW file is pslibrary's, regenerated with an added f projector that was set by agreement with VASP.", "Without spin–orbit coupling, a narrow gap in r²SCAN+rVV10 of a compound of Sb, Te, Hg or Tl can be too wide as well as too narrow.", "With spin–orbit coupling a gap in r²SCAN+rVV10 is usually too narrow, so it needn't be nearer the real one than the gap without.", "The ground state's values with spin–orbit coupling are our DFT code's without it, plus the changes that VASP finds in r²SCAN, since our DFT code can't add it with our PAW files that hold 4f electrons in the core."], "caution": "Some of these results are doubtful; see the notes after them.", "structure": {"cell": {"a": 7.481, "b": 12.965, "c": 7.824, "beta": 108.7}, "sites": [["Na", "2a", 0, 0, 0], ["Na", "4g", 0, 0.3402, 0], ["Nd", "2d", 0, 0.5, 0.5], ["Sc", "4h", 0, 0.1679, 0.5], ["Te", "4i", 0.2237, 0, 0.7283], ["Te", "8j", 0.2468, 0.1761, 0.2702]], "relaxed_in": "r²SCAN+rVV10", "starting_structure": "a calculated one from the Alexandria database"}, "values": {"host_band_gap_eV": 1.52, "stable_charges": [1, -2, -3], "further_charges_may_be_stable": true, "transition_levels": [{"charges": "+1/-2", "above_valence_band_eV": 0.46, "below_conduction_band_eV": 1.06}, {"charges": "-2/-3", "above_valence_band_eV": 0.62, "below_conduction_band_eV": 0.9}], "formation_energy_with_fermi_level_at_valence_band_top_eV": {"+1": 1.5, "-1": 2.54, "-2": 2.86, "-3": 3.48}, "formation_energy_with_fermi_level_in_mid_gap_eV": 1.2, "growth_for_these_energies": {"favours_the_defect": "most", "chemical_potentials_from_elements_at_0_K_eV": {"Sc": -3.85}, "in_equilibrium_with": ["the phases into which the crystal would decompose, in its place", "solid NaScTe₂ (structure by analogy)", "solid Na₂Te from the Materials Project", "solid NaTe₃ from the Materials Project"]}, "opposite_growth": {"chemical_potentials_from_elements_at_0_K_eV": {"Sc": -0.38}, "in_equilibrium_with": ["the phases into which the crystal would decompose, in its place", "solid NaNdTe₂ (structure by analogy)", "solid NaScTe₂ (structure by analogy)", "solid Na₂Te from the Materials Project", "solid Na₃Nd₅Te₈ from Alexandria"], "adds_to_formation_energy_eV": 3.46}, "unpaired_electrons": {"+1": 0, "-2": 1, "-3": 0}}, "ground_state": {"method": "r²SCAN+rVV10", "program": "our DFT code", "energy_above_hull_meV_per_atom": 12, "magnetic_order_without_4f_moments": "none"}, "notes_on_the_results": {"notes": ["Aligned by the mean electrostatic potential, HSE06's valence-band top lies 0.20 eV below r²SCAN+rVV10's, and its conduction-band bottom 0.22 eV above r²SCAN+rVV10's, whose gap is 1.10 eV with the supercell's settings. These values leave out spin–orbit coupling, which narrows the ground state's gap by 0.28 eV. The 4f electrons of Nd are held in the core, so any band edge, level or trapping that they would bring is left out. Unless it is said below, a deep level stays put while those edges move, so its depth changes by that edge's shift.", "The level (+1/−2) is where those two charges cross, but the charge 0 may be stable between them, since its hole might trap itself in so polar a crystal, and no distortion that would trap it was calculated. The charge of +1 may not be stable at all, since the state at a charge of 0 may lie lower. At the level (−2/−3) the hole is localised on a pair of Te that were 4.14 Å apart, though it is at the point of spreading. Its energy is taken from the orbital that it empties, in the distorted cell with that orbital filled, since r²SCAN would spread it out, and moves with the valence-band top from r²SCAN to HSE06. In our tests holes that spread this far over their neighbours came out 0.2 to 0.3 eV too deep in a cell of the usual size.", "At a charge of −3, its 6 nearest Te (at first 2.96 Å away) move about 0.15 Å outwards. At a charge of +1, one Te atom nearby moves 2.4 Å, into the empty site, and then has 4 Te at 3.00 to 3.03 Å. At a charge of −2 the defect has the localised hole. It is shared by two Te, which close from 4.14 to 3.92 Å and hold 38% and 16% of its orbital.", "At a charge of −1 it or the atoms near it can rearrange, but the best such structure that was found misses being stable by 0.13 eV where it comes nearest: its 6 nearest Te (at first 2.96 Å away) move by up to 0.3 Å outwards and 0.6 Å inwards, and two Te have formed a bond of 2.76 Å.", "These energies put the crystal 12 meV per atom above its competing phases of other formulas, which is within the functional's error, so it is taken as level with them, which narrows the chemical potentials' range or fixes them.", "The following capture's numbers are only for information, and aren't settled, since the carrier is loosely trapped, and in GaN such a one's emission came out 0.8 eV too low. At a charge of −2 the defect can capture an electron from the conduction-band bottom, which frees 0.90 eV. The atoms then move, by 3.1 amu^½ Å in mass-weighted distance, and give 0.27 eV to phonons, so the emission peaks at 0.63 eV. Of that relaxation, 0.11 eV is the correction for the cell's size, mostly for the ions' polarisation beyond it. The motion and its forces are only those within the cell. By the forces that set off that motion, the phonons' mean energy is 19 meV, and so the Huang–Rhys factor is 14. That makes the band 0.17 eV wide at half its height in the cold, and 0.28 eV at 300 K. The two states' parabolas cross 0.37 eV up, which is the classical barrier to capture without light. Any error in HSE06's gap passes into these energies.", "These further numbers aren't settled. A state at a charge of 0 isn't counted, since this method can't put a further, loosely held hole on the same footing as the trapped first one. If it is counted, then by r²SCAN+rVV10's own states, at +1, 0, −1 and −3, without the trapped one, (0/−1) lies 0.14 eV inside the valence band, and (+1/−3) lies 0.50 eV above the valence-band top. A carrier in a wide orbital is counted from its band edge there, and moves with it from r²SCAN to HSE06. The energy of so spread a hole depends on the cell. At its one k-point, the perfect crystal's highest filled level lies 0.31 eV below the valence-band top.", "With the Fermi level less than 0.36 eV below the conduction-band bottom its energy is below zero, so it would form until it had pushed the Fermi level back.", "No charge more positive than +1 was calculated, though one was stable low in the gap for most such vacancies that we took further, so a level may be missing. At a charge of +1 it has in effect become Te on Sc's site beside a vacancy of Te. No barrier to that change was calculated, so a plain vacancy may persist, with other levels. Only the nearest neighbours are listed, so longer bonds may be left out.", "The remaining notes are on the crystal's structure and ground state.", "The ground state's band edges weren't searched for again with spin–orbit coupling, so its gap with that may be too wide."]}, "run_times": {"this_property": ["Our DFT code, r²SCAN single point, 2 runs (12 atoms): 13 s (3×3×3 k-mesh) and 31 s (108 k-points) on 4 vCPUs (Intel Xeon).", "Our DFT code, r²SCAN single point with band energies (12 atoms, 3×3×3 k-mesh, bands at 69 k-points): 12 s on 16 vCPUs (Intel Xeon).", "Our DFT code, r²SCAN single point with band energies, 3 runs (12 atoms): from 18 s (3×3×3 k-mesh, bands at 15 k-points) to 25 s (3×3×3 k-mesh, bands at 32 k-points) on 4 vCPUs (Intel Xeon), summing to 62 s.", "Our DFT code, HSE06 single point with band energies (12 atoms, 45 k-points, bands at 4 k-points): 3.9 min on 16 vCPUs (Intel Xeon).", "Our DFT code, r²SCAN DFPT Γ-point phonons, permittivity and Born charges with their ground state (12 atoms, 45 k-points, 96-point k-mesh for the field's response in a reduced basis): 13 min on 16 vCPUs (AMD EPYC).", "Our DFT code, r²SCAN DFPT permittivity and Born charges with their ground state (12 atoms, 180 k-points, 640-point k-mesh for the field's response in a reduced basis): 23 min on 16 vCPUs (Intel Xeon).", "pydefect, finite-size charge corrections, 40 runs: 2 to 4 s each on 4 vCPUs, summing to 1.7 min.", "Its runs, timed or not, include those on the perfect crystal, and any on an element, but not those behind its hull of competing phases."]}}